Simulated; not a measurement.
{"formula": "HfAl7", "space_group": "Fm-3m", "property": "optical response and colour of a metal", "method": {"name": "r²SCAN", "program": "dft", "known_error": "In our tests on 21 metals, its reflectance near 633 nm missed the measured one by 4 percentage points in the median, but by 19 to 28 in copper, TiN and AuAl₂, and in an earlier test by 38 in VN."}, "notes": ["The spectrum is that of independent particles, without local fields or spin–orbit coupling. The free electrons' damping isn't calculated, but taken as 0.1 eV. The transitions between bands are smeared by 0.1 eV, and their lifetimes, which would smooth peaks and dips, are left out.", "A reflectance is a flat surface's at normal incidence, and the colour is that of its mirror reflection in daylight. They and ε are means over polarisations. The film is free-standing and has that mean ε, and the sunlight is AM1.5G. The sphere is far smaller than the wavelength, and a value for a range is a mean over photon energy.", "The lowest plasmon is taken as the first energy at which ε₁ rises through zero with an ε₂ under 2, or under 5 if that zero is sharp. The strongest peak of energy loss can lie far higher. Over 8 eV ε₁ often grazes zero, so the plasmon can be many eV wide, and another zero could have counted. Its energy hasn't been tested against measurement."], "values": {"unscreened_plasma_energy_of_free_electrons_eV": 6.55, "lowest_plasmon_eV": 16.17, "interband_onset_eV": null, "reflectance_percent": {"450 nm": 68, "550 nm": 73, "633 nm": 81, "650 nm": 81}, "permittivity_at_633_nm": {"ε1": -27, "ε2": 20}, "interband_ε2": {"0.5 eV": 206, "0.75 eV": 98, "1 eV": 82, "1.25 eV": 52, "1.5 eV": 37, "2 eV": 18, "3 eV": 17, "5 eV": 6.7}, "plasmonic_quality_−ε1/ε2_at_633_nm": 1.4, "colour_CIELAB": {"L*": 89, "a*": 4, "b*": 4, "C*": 6}, "sunlight_absorbed_by_an_opaque_piece_percent": 20, "daylight_through_a_10_nm_film_percent": 18, "absorption_of_a_small_sphere_in_water_um2_per_um3": {"400 to 700 nm": 10, "700 to 1350 nm": 1.6}, "mean_interband_ε2_from_800_to_2500_nm": 83}, "structure": {"cell": {"a": 8.099}, "sites": [["Hf", "4a", 0, 0, 0], ["Al", "4b", 0.5, 0.5, 0.5], ["Al", "24d", 0, 0.25, 0.25]], "relaxed_in": "r²SCAN", "starting_structure": "a calculated one from the Alexandria database"}, "ground_state": {"method": "r²SCAN", "program": "dft", "energy_above_hull_meV_per_atom": 72, "magnetic_order": "none"}, "notes_on_the_results": {"notes": ["With the transitions between bands, the lowest plasmon lies at 16.17 eV, where the mean ε₁ rises through zero and ε₂, with the free electrons' part, is 0.14.", "The mean ε₂ of the transitions between bands is already over 1 at 0.3 eV, the lowest energy that is looked at, so no onset is given. A clear window, in which it stays under 1 just above the plasmon, is looked for only where the plasmon lies under 5 eV.", "The absorption of a small sphere of it in water has no strong, clear peak between 0.5 and 5 eV, but rises to 50 μm² per μm³ by 5 eV. The sphere's plasmon needs ε₁ near −3.5 and a small ε₂."]}, "run_times": {"this_property": ["r²SCAN single point with independent-particle optics (8 atoms, 432 k-points, 70 bands, k·p interpolation between the k-points): 29 s on 4 vCPUs (AMD EPYC)."]}}